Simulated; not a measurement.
{"formula": "Na2Ag2CaCl6", "space_group": "C2/m", "property": "spin–orbit splittings at the band edges", "method": {"name": "r²SCAN with spin–orbit coupling", "program": "dft", "known_error": "In our tests on 11 semiconductors with no atom heavier than tellurium, r²SCAN's split-off energies were typically 5% under the measured ones (in Carrier and Wei, arXiv:cond-mat/0403409), while its gaps are usually too narrow, and its spin splittings have had only one test against measurement (Sakano et al., arXiv:1205.3005)."}, "notes": ["The bands, and so the gap, were made self-consistent with spin–orbit coupling, with no atom moved.", "The crystal has an inversion, which with time reversal keeps every level twofold, so no band's spins are split.", "Coordinates of k are in the reciprocal axes of the conventional cell.", "The remaining notes are on the crystal's structure and ground state.", "r²SCAN+rVV10 puts Cu's and Ag's filled d levels too high, so such a compound's gap is typically 1 to 2 eV too narrow, and can close."], "caution": "The crystal's structure or ground state is in some doubt; see the notes after the results.", "structure": {"cell": {"a": 6.922, "b": 11.901, "c": 6.59, "beta": 110.21}, "sites": [["Na", "4g", 0, 0.3365, 0], ["Ag", "4h", 0, 0.1699, 0.5], ["Ca", "2a", 0, 0, 0], ["Cl", "4i", 0.242, 0, 0.7533], ["Cl", "8j", 0.2402, 0.1676, 0.246]], "relaxed_in": "r²SCAN+rVV10", "starting_structure": "a calculated one from the Alexandria database"}, "values": {"r²SCAN_gap_without_the_coupling_eV": 3.64, "r²SCAN_gap_with_the_coupling_eV": 3.62, "valence_top_at": "near k = (0.56, 0, −0.62)", "conduction_bottom_at": "Γ", "valence_spin_splitting_meV": 0, "valence_spin_splitting_coefficient_α_eV_Å": 0, "conduction_spin_splitting_meV": 0, "conduction_spin_splitting_coefficient_α_eV_Å": 0}, "ground_state": {"method": "r²SCAN+rVV10", "program": "dft", "energy_above_hull_meV_per_atom": 29, "magnetic_order": "none"}, "notes_on_the_results": {"notes": ["Without the coupling, neither edge is a threefold level that lies clear of the other bands, so no split-off energy is given.", "The remaining notes are on the crystal's structure and ground state.", "The crystal's relaxation moved far from the starting structure."]}, "run_times": {"this_property": ["r²SCAN single point, 2 runs (11 atoms): 16 s (36 k-points) and 48 s (180 k-points) on 4 vCPUs (Intel Xeon).", "r²SCAN single point with band energies (11 atoms, 36 k-points, bands at 98 k-points): 6 s on 16 vCPUs (AMD EPYC).", "r²SCAN single point with band energies, 2 runs (11 atoms, 36 k-points): 20 s (bands at 42 k-points) and 28 s (bands at 37 k-points) on 4 vCPUs (Intel Xeon).", "r²SCAN+SOC single point with band energies (11 atoms, 36 k-points, with a search for the band edges over many further k-points): 10 s on 16 vCPUs (AMD EPYC).", "Together these used 12 vCPU-minutes."]}}